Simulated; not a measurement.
{"formula": "BaVF5", "space_group": "C2/c", "property": "altermagnetism and spin splitting", "method": {"name": "r²SCAN+U (U = 1 eV on V)", "program": "dft", "known_error": "Its classing of a given order agreed with a second analysis for all 137 antiferromagnets in our tests, and r²SCAN overstated the largest splitting by 40% in the one metal that we set against photoemission (Yang et al., arXiv:2405.12575)."}, "notes": ["These values belong to the calculated collinear order, which may well not be the real one, and another order would have others.", "The remaining notes are on the crystal's structure and ground state.", "In our tests on five chlorides and bromides, the gap in r²SCAN with a U was up to 1.5 eV too narrow. We have tested no fluoride, whose gap may be several eV too narrow.", "r²SCAN+U can choose the wrong magnetic order, or give one to a crystal that really has none."], "caution": "Some of these results are doubtful; see the notes after them.", "values": {"is_altermagnet": true, "largest_spin_moment_within_a_sphere_μB": 1.51, "wave_type": "d", "mean_splitting_in_the_top_1_eV_of_filled_states_eV": 0.002, "mean_splitting_in_the_bottom_1_eV_of_empty_states_eV": 0.022, "largest_splitting_in_those_filled_states_eV": 0.008, "is_clearly_below_other_sorts_of_order": false, "best_other_order_less_best_altermagnet_meV_per_magnetic_atom": 0.0}, "structure": {"cell": {"a": 9.72, "b": 7.038, "c": 8.095, "beta": 114.36}, "sites": [["Ba", "4e", 0, 0.449, 0.25], ["V", "4a", 0, 0, 0], ["F", "4e", 0, 0.06, 0.25], ["F", "8f", 0.0132, 0.2714, 0.9709], ["F", "8f", 0.2124, 0.0193, 0.6071]], "relaxed_in": "r²SCAN+U (U = 1 eV on V)", "starting_structure": "a calculated one from the Alexandria database"}, "ground_state": {"method": "r²SCAN+U", "program": "dft", "energy_above_hull_meV_per_atom": 62, "magnetic_order": "antiferromagnetic"}, "notes_on_the_results": {"notes": ["In the calculated order, spins are opposed in all of the V–V pairs at 4.05 Å. The real crystal's pattern can be another.", "It is an altermagnet, of d-wave type. No translation or inversion takes one spin's atoms to the other's, but a twofold rotation does. So the two spins' bands are split, with a sign that changes across two surfaces through Γ. Of the orders that were searched, the best that isn't an altermagnet lies within 0.5 meV per V of it, which is too close to rank. That compares the best order of each sort on the structure and k-points of the search's rougher runs, and so leaves out what each gains by relaxing. The two oppose about the same shares of the near pairs of spins, so a list of orders by those shares may show them as one. An order that alternates from cell to cell is no altermagnet. For each of the 5 distinct ways to double the cell, the one that is most like this order was also run, with no atom moved from this order's own relaxed structure. The lowest of those, which alternates across the (100) planes, lies within 0.5 meV per V of it, which is too close to rank. The energy that is given for the best other order counts the lowest of the doubled cells too.", "The splittings leave out spin–orbit coupling, and are between each band and the same band of the other spin at its k-point. A mean splitting is over a mesh of 251 k-points that is skewed to keep off the planes where symmetry allows no splitting. The largest splitting found in the top 1 eV of the filled states is 0.008 eV, between −0.01 and 0.00 eV from the valence top, at the zone-boundary point k = (0.5, 0.5, 0). Bands are paired in order of energy, which understates a splitting where they cross. Here k is in the reciprocal axes of the conventional cell.", "The remaining notes are on the crystal's structure and ground state.", "The crystal lies 62 meV per atom above another structure of this formula, one built by analogy with a form of BaMnF₅, in space group P2_12_12_1."]}, "run_times": {"this_property": ["r²SCAN+U single point with band energies (14 atoms, 144 k-points, bands at 125 k-points, spin-polarised): 33 s on 16 vCPUs (AMD EPYC).", "r²SCAN+U single point, 6 runs (spin-polarised): from 20 s (14 atoms, 96 k-points) to 39 s (28 atoms, 48 k-points) on 16 vCPUs (AMD EPYC), summing to 2.7 min.", "Together these used 53 vCPU-minutes."]}}